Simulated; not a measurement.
{"formula": "LaMo(PO4)2", "space_group": "P-3m1", "property": "altermagnetism and spin splitting", "method": {"name": "r²SCAN+U (U = 2.7 eV on Mo)", "program": "dft", "known_error": "Its classing of a given order agreed with a second analysis for all 137 antiferromagnets in our tests, so it is as sure as the calculated order and structure."}, "notes": ["These values belong to the calculated collinear order, which may well not be the real one, and another order would have others.", "The remaining notes are on the crystal's structure and ground state.", "A non-collinear magnetic order, of which none was calculated, may be lower.", "The gap in r²SCAN+U may be too narrow, but a U on Mo or W can also open a gap in a crystal that is really a metal.", "r²SCAN+U can choose the wrong magnetic order, or give one to a crystal that really has none."], "structure": {"cell": {"a": 5.149, "c": 7.054}, "sites": [["La", "1a", 0, 0, 0], ["Mo", "1b", 0, 0, 0.5], ["P", "2d", "1/3", "2/3", 0.2252], ["O", "2d", "1/3", "2/3", 0.0093], ["O", "6i", 0.1702, 0.8298, 0.2941]], "relaxed_in": "r²SCAN+U (U = 2.7 eV on Mo)", "starting_structure": "a calculated one from the Alexandria database"}, "values": {"is_altermagnet": false, "largest_spin_moment_within_a_sphere_μB": 1.76}, "ground_state": {"method": "r²SCAN+U", "program": "dft", "energy_above_hull_meV_per_atom": 49, "magnetic_order": "antiferromagnetic"}, "notes_on_the_results": {"notes": ["In the calculated order, spins are opposed in 2/3 of the Mo–Mo pairs at 5.15 Å and in all at 7.05 Å. The real crystal's pattern can be another.", "It isn't an altermagnet, since a translation takes one spin's atoms to the other's, which makes the two spins' bands the same at every k-point. None of the orders that were searched is one."]}}